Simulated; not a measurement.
{"formula": "BaMnF4", "space_group": "I4_1/amd", "property": "magnetocrystalline anisotropy and orbital moments", "method": {"name": "r²SCAN with spin–orbit coupling, in the projected form, by second variation", "program": "dft", "known_error": "On insulators with first-row d³ or high-spin d⁵ ions in our tests, it missed the measured anisotropy by up to 0.35 meV per magnetic atom. On eight of those in the DFT code, second variation missed by up to 0.13 meV, which was half of that crystal's measured value, and gave the wrong sign for one with a tiny anisotropy. r²SCAN has no unique form for spins that can tilt. On 60 random magnets with small cells, in the DFT code but with older PAW data and coarser k-meshes, the spin–orbit part in its multicollinear form, which we trust less, differed from the projected form's by a median of 21%, and had the other sign for 6. In the projected form, second variation came within 10% of self-consistent runs for 56 of the 58 of those that had both."}, "notes": ["These values belong to the calculated collinear order, which may well not be the real one, and another order would have others.", "The anisotropy is for 0 K, and includes the dipolar energy.", "The remaining notes are on the crystal's structure and ground state.", "In our tests on five chlorides and bromides, the gap in r²SCAN with a U was up to 1.5 eV too narrow. We have tested no fluoride, whose gap may be several eV too narrow.", "r²SCAN+U can choose the wrong magnetic order, or give one to a crystal that really has none."], "caution": "Some of these results are doubtful; see the notes after them.", "structure": {"origin_choice": 2, "cell": {"a": 8.02, "c": 7.469}, "sites": [["Ba", "4a", 0, 0.75, 0.125], ["Mn", "4b", 0, 0.25, 0.375], ["F", "16h", 0, 0.0729, 0.1877]], "relaxed_in": "r²SCAN+U (U = 1.7 eV on Mn)", "starting_structure": "a calculated one from the Alexandria database"}, "values": {"anisotropy_constant_MJ_per_m3": 0.025, "anisotropy_energy_meV_per_magnetic_atom": 0.019, "easy_axis": "c", "direction_is_clear_of_the_known_error": false}, "ground_state": {"method": "r²SCAN+U", "program": "dft", "energy_above_hull_meV_per_atom": 103, "magnetic_order": "antiferromagnetic", "kind_of_order_is_decided_in_this_method": false}, "notes_on_the_results": {"notes": ["In the calculated order, spins are opposed in all of the Mn–Mn pairs at 4.42 Å. The real crystal's pattern can be another.", "Spin–orbit coupling is added to the collinear state by second variation. In r²SCAN the spin moments within atomic spheres are Mn ±4.04, F ±0.05 μB. This calculation leaves out the U, so its moments and gap differ from the ground state's. Without spin–orbit coupling, and on a rough k-mesh, the gap is about 3.4 eV.", "The easy axis comes out as c. Spins at right angles to it, along a, cost 0.0190 meV per magnetic atom more, so K = 0.0254 MJ/m³, to within about 0.0004 from the k-points and their smearing. K is less than semilocal functionals usually miss by in an insulator, so which direction is easier isn't settled.", "In meV per magnetic atom, the energy along a less that along c is made of −0.0054 from spin–orbit coupling in second variation and +0.0245 from the dipolar fields between the atoms (without a sample's shape). Half the change in each element's spin–orbit energy is Ba +0.0012, Mn +0.0050, F −0.0111. That splits what two elements cause together equally between them, and would add up to the first part if second order were exact.", "Orbital moments projected on orthogonalised (Löwdin) atomic orbitals are all under 0.002 μB.", "The dipolar part is summed over the spin density of the run without spin–orbit coupling. It leaves out each atom's field on itself, taking an atom to be all the points that lie nearest to it. With touching spheres as the atoms, it would be +0.0014 meV per magnetic atom, in place of +0.0245.", "In its projected form, r²SCAN sees the spin density only along the direction that is being tested, so a tilt of the spins away from that direction has no exchange field.", "The finest k-mesh has 360 points, with a smearing of 0.05 eV. The directions are compared by their free energies at that smearing. The PAW data and the cutoff, of 627 eV, are the defaults of the DFT code.", "The remaining notes are on the crystal's structure and ground state.", "The crystal lies 103 meV per atom above another structure of this formula, a measured one (COD 2104461) in space group Cmc2_1.", "The magnetic order is undecided, since the lowest states are too close to rank with confidence.", "The gap depends on the order: in r²SCAN+U and on the same k-points, another state, with a net moment of 5.0 μB per formula unit, has a gap that is 0.26 eV narrower."]}, "run_times": {"this_property": ["r²SCAN single point (12 atoms, 45 k-points, spin-polarised): 17 s on 4 vCPUs (Intel Xeon).", "NumPy and SciPy, dipolar sum over the spin density: 12 s on 4 vCPUs (Intel Xeon).", "r²SCAN single point with force-theorem magnetic anisotropy, continued from the converged state (12 atoms, 45 k-points, 360-point k-mesh for the non-self-consistent bands, spin-polarised): 2.4 min on 4 vCPUs (Intel Xeon).", "Together these used 12 vCPU-minutes."]}}